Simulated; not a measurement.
{"formula": "Sr3RhBi3", "space_group": "C2/m", "property": "orbital make-up of the electronic states", "method": {"name": "r²SCAN+rVV10, with Löwdin's projections of the states", "program": "our DFT code", "known_error": "In our tests on 61 crystals, our DFT code and VASP agreed within 0.05 eV on a centre and 1 point on a share nine times in ten, but another choice of orbitals often changes a share by 10 to 60% of itself, and typically moves a centre by 0.1 eV, or by 0.3 for an early metal's d and 0.7 for a metal's p."}, "notes": ["Our DFT code projects the states on free atoms' orbitals, made orthogonal by Löwdin's method, and our own script averages over energy, so counts and shares are approximate.", "A shell's centre is the mean energy of the middle 80% of its filled states, over all its element's atoms, and its marks are the means around their 10% and 90% points. Its count includes its share of the bonds, so a formally empty shell has one too.", "Energies are from the Fermi level, and states are counted down to −12 eV, or −17 for Bi 6s and Bi 6p. A shell may have gaps between its marks, so its centre is a mean and needn't be a level. Weight in a distant band can pull a mark far out, and the centre too.", "Densities of states are of both spins, and are converged to about 5%, except beside narrow peaks and in dips. Those at the Fermi level are averaged over about 0.1 eV, so beside a steep edge they take in its tail.", "The rest of the states lies in shells that aren't named, such as most elements' outer s, or in no orbital, as between the atoms. Most metals' empty p shells aren't projected on, so their neighbours' counts and shares take in part of that weight.", "The empty d shell of Sr is projected on for the shares, and not for the counts.", "The d shell of Sr is wide enough to take in part of the neighbours' states, so its weight at the Fermi level can be too high.", "These states are calculated without spin–orbit coupling, which would split Bi 6p."], "structure": {"cell": {"a": 12.194, "b": 4.631, "c": 16.628, "beta": 107.7}, "sites": [["Sr", "4i", 0.0286, 0, 0.242], ["Sr", "4i", 0.1772, 0, 0.0811], ["Sr", "4i", 0.3823, 0, 0.3913], ["Rh", "4i", 0.3238, 0, 0.604], ["Bi", "4i", 0.1283, 0, 0.4595], ["Bi", "4i", 0.2506, 0, 0.7462], ["Bi", "4i", 0.446, 0, 0.0712]], "relaxed_in": "r²SCAN+rVV10", "starting_structure": "a calculated one from the Alexandria database"}, "values": {"filled_shells": {"Rh 4d": {"electrons_per_atom": 8.6, "centre_eV": -1.96, "lower_mark_eV": -3.4, "upper_mark_eV": -0.7}, "Bi 6s": {"electrons_per_atom": 1.8, "centre_eV": -10.69, "lower_mark_eV": -11.6, "upper_mark_eV": -8.5}, "Bi 6p": {"electrons_per_atom": 4.2, "centre_eV": -2.15, "lower_mark_eV": -3.8, "upper_mark_eV": -0.5}}, "states_at_the_fermi_level_per_eV_per_atom": 0.5, "mean_states_per_eV_per_atom_in_ranges_from_the_fermi_level": {"−1.5 to 0 eV": 0.78, "−0.3 to 0 eV": 0.62, "0 to 0.3 eV": 0.41, "0 to 1.5 eV": 0.36}, "shares_at_the_fermi_level_percent": {"Bi 6p": 41, "Rh 4d": 26, "Sr 4d": 24, "Bi 6s": 2, "the rest": 6}, "states_at_the_fermi_level_per_eV_per_atom_of_its_element": {"Sr 4d": 0.28, "Rh 4d": 0.93, "Bi 6s": 0.019, "Bi 6p": 0.48}}, "ground_state": {"method": "r²SCAN+rVV10", "program": "our DFT code", "energy_above_hull_meV_per_atom": 84, "magnetic_order": "none"}, "notes_on_the_results": {"notes": ["Within 1.5 eV of the Fermi level the density of states, per eV and atom and averaged over about 0.1 eV, is highest (1.12) at the lower end of that range. Within 1.5 eV of the Fermi level it is lowest (0.20) at +1.30 eV."]}, "run_times": {"this_property": ["Our DFT code, r²SCAN+rVV10 single point with density of states, 2 runs (14 atoms, 8×8×8 k-mesh, 15×15×15 k-mesh for the density of states): 3.3 to 3.5 min each on 16 vCPUs (AMD EPYC).", "Of these, the runs added for the analysis of the shells (methods run: r²SCAN+rVV10) used 53 vCPU-minutes.", "Of these, the runs added for the analysis of the Fermi level (methods run: r²SCAN+rVV10) used 57 vCPU-minutes.", "A calculation may also rest on runs that weren't added for it."]}}